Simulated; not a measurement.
{"formula": "Rb2MoAs2O9", "space_group": "P-1", "property": "relaxed structure and formation energy", "method": {"name": "r²SCAN", "program": "dft", "known_error": "On oxides and halides in our tests, it missed measured formation enthalpies by 0.07 eV per atom and volumes by 1% on average. Its competing phases and elements may have used any of our builds. Put on one zero, their energies agreed within 0.13 meV per atom in nine of ten, but about one magnetic run in fifty ended in another state."}, "notes": ["A learned potential took the relaxation's first steps, and DFT finished it. No distortion of lower symmetry was looked for, except any that an order of spins or orbitals brings, so the crystal may be unstable against one.", "The hull is built from a list of measured and predicted phases of these elements, in the same method. Most of those were relaxed by a learned potential and then loosely by DFT, which in a few left the potential's cell as it was.", "In our tests the cohesive energies of 22 transition metals missed by 0.4 eV per atom on average, and a compound carries its elements' errors in proportion.", "A label such as Rb1 counts that element's sites, in the structure's order.", "The formation energy is relative to bcc Rb, bcc Mo, black As (not its usual form) and O₂ molecules.", "Our list of phases has no other structure of this formula, so none was compared.", "In a wide-gap oxide of Ti, V, Nb, Ta, Mo or W, the gap in r²SCAN is typically 0 to 15% below the measured edge of absorption, by our tests."], "structure": {"cell": {"a": 7.638, "b": 7.589, "c": 9.003, "alpha": 70.05, "beta": 76.91, "gamma": 88.49}, "sites": [["Rb", "2i", 0.0723, 0.2618, 0.1588], ["Rb", "2i", 0.1888, 0.3249, 0.6252], ["Mo", "2i", 0.4286, 0.7295, 0.7511], ["As", "2i", 0.314, 0.8506, 0.4028], ["As", "2i", 0.329, 0.6694, 0.1383], ["O", "2i", 0.1114, 0.7488, 0.4788], ["O", "2i", 0.1228, 0.7109, 0.1175], ["O", "2i", 0.2734, 0.5417, 0.8378], ["O", "2i", 0.2941, 0.9166, 0.7273], ["O", "2i", 0.3292, 0.0838, 0.3535], ["O", "2i", 0.3486, 0.4492, 0.2611], ["O", "2i", 0.419, 0.8185, 0.2182], ["O", "2i", 0.4578, 0.7379, 0.5219], ["O", "2i", 0.4862, 0.7215, 0.9582]], "relaxed_in": "r²SCAN", "before_relaxation": {"source": "a calculated one from the Materials Project", "space_group": "P-1", "cell": {"a": 7.666, "b": 7.794, "c": 9.233, "alpha": 70.17, "beta": 77.63, "gamma": 87.99}, "sites": [["Rb", "2i", 0.0836, 0.2474, 0.1345], ["Rb", "2i", 0.1896, 0.3314, 0.6188], ["Mo", "2i", 0.4261, 0.7367, 0.7547], ["As", "2i", 0.3166, 0.848, 0.4018], ["As", "2i", 0.3277, 0.664, 0.1423], ["O", "2i", 0.1129, 0.7487, 0.4752], ["O", "2i", 0.1191, 0.7193, 0.1244], ["O", "2i", 0.2691, 0.5525, 0.8354], ["O", "2i", 0.287, 0.9219, 0.7327], ["O", "2i", 0.3308, 0.0807, 0.3394], ["O", "2i", 0.3449, 0.4401, 0.2546], ["O", "2i", 0.431, 0.7966, 0.2295], ["O", "2i", 0.4614, 0.7468, 0.5275], ["O", "2i", 0.483, 0.7224, 0.9627]]}}, "values": {"formation_energy_eV_per_atom": -1.813, "energy_above_hull_meV_per_atom": 0, "cohesive_energy_eV_per_atom": 4.56, "band_gap_eV": 3.13, "gap_is_direct": false, "least_direct_gap_eV": 3.15, "density_g_per_cm3": 3.9, "volume_Å3_per_atom": 17.04, "magnetic_order": "none", "dimensions_of_bonding": 3, "is_polar": false, "nearest_neighbours_Å": {"As–O": 1.64, "Mo–O": 1.71, "Rb–O": 2.8}, "neighbours": {"Rb1": "9 O at 2.92 to 3.32 Å", "Rb2": "10 O at 2.80 to 3.58 Å", "Mo": "6 O (2 at 1.71 to 1.72 and 4 at 1.99 to 2.18 Å, the nearest two 102° apart) [MoO₆ octahedron, uneven bonds, angles 74 to 102°]", "As1 and As2": "4 O at 1.64 to 1.77 Å [AsO₄ tetrahedron, angles 98 to 116°]", "O1 and O2": "1 As at 1.64 Å and 3 Rb at 2.80 to 3.32 Å", "O3": "1 Mo at 1.72 Å and 3 Rb (1 at 3.00, 1 at 3.03 and 1 at 3.09 Å)", "O4": "1 Mo at 1.71 Å and 2 Rb at 2.94 and 3.06 Å", "O5": "1 As at 1.67 Å, 1 Mo at 2.18 Å (As–O–Mo 128°) and 1 Rb at 2.92 Å", "O6": "1 As at 1.68 Å, 1 Mo at 2.15 Å (As–O–Mo 129°) and 2 Rb at 3.04 Å", "O7": "2 As at 1.76 and 1.77 Å (124° apart) and 1 Rb at 3.58 Å", "O8": "1 As at 1.72 Å, 1 Mo at 2.00 Å (As–O–Mo 123°) and 2 Rb at 2.83 and 3.52 Å", "O9": "1 As at 1.71 Å, 1 Mo at 1.99 Å (As–O–Mo 124°) and 1 Rb at 3.29 Å"}, "shortest_distances_of_other_pairs_Å": {"Rb–As": 3.63, "Rb–Mo": 3.73}, "lowest_mixture_of_other_formulas": [{"formula": "RbMoO2(AsO4)", "space_group": "Fddd", "share_of_atoms": 0.643, "formation_energy_eV_per_atom": -1.879, "structure_is_from": "the Materials Project"}, {"formula": "RbAsO3", "space_group": "P2_1/c", "share_of_atoms": 0.357, "formation_energy_eV_per_atom": -1.665, "structure_is_from": "Alexandria"}], "energy_above_that_mixture_meV_per_atom": -10}, "notes_on_the_results": {"notes": ["Through its 6 O, Mo shares corners with 4 As. Through its 4 O, each As shares corners with 2 Mo and 1 As (As–O–As 124°). That count leaves out Rb.", "No moments survive from a start with parallel spins.", "The band gap is indirect, from the zone-boundary point k = (0.5, 0.5, 0.5) to the zone-boundary point k = (0, 0.5, 0.5). The least direct gap lies at the zone-boundary point k = (0.5, 0.5, 0.5). Here k is in the reciprocal axes of the conventional cell."]}, "run_times": {"relaxation_and_ground_state": ["The learned potential PET-MAD, first guess at the structure, which DFT may not use (28 atoms): 12 s on 4 vCPUs (AMD EPYC).", "r²SCAN single point, 2 runs (28 atoms): 15 s (3×3×3 k-mesh, spin-polarised) and 21 s (96 k-points) on 16 vCPUs (AMD EPYC).", "r²SCAN relaxation (28 atoms, 3×3×3 k-mesh, 9 steps): 38 s on 16 vCPUs (AMD EPYC).", "r²SCAN single point with band energies, 3 runs (28 atoms, 3×3×3 k-mesh): from 12 s (bands at 30 k-points) to 30 s (bands at 108 k-points) on 16 vCPUs (AMD EPYC), summing to 64 s.", "Together these used 38 vCPU-minutes."]}}